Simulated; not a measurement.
{"formula": "AuSnF", "space_group": "C2", "property": "electric field gradients and quadrupole couplings", "method": {"name": "r²SCAN", "program": "dft", "known_error": "These runs use's own PAW data, which differ from the ground state's."}, "notes": ["The gradients are for atoms at rest. Vzz is the tensor's principal value of largest size. A coupling is the size of eQVzz/h, for the isotope's tabulated quadrupole moment Q (Stone, IAEA, INDC(NDS)-0833, 2021). A site's number counts its element's sites in the structure's order.", "Spin–orbit coupling is left out, which can move the gradients at and beside Au and Sn. In our tests it moved some heavy elements' by next to nothing, and Bi's in Bi₂Se₃ by over half."], "caution": "Some of these results are doubtful; see the notes after them.", "values": {"sites": {"Au": {"Vzz_1e21_V_per_m2": 26.2, "asymmetry": 0.02, "Vzz_axis": "at 17° to its shortest bond (to Sn)", "isotope": "197Au", "quadrupole_coupling_size_MHz": 346, "highest_NQR_line_MHz": 173}, "Sn1": {"Vzz_1e21_V_per_m2": 22.7, "asymmetry": 0.84}, "Sn2": {"Vzz_1e21_V_per_m2": 44.3, "asymmetry": 0.0}, "F": {"Vzz_1e21_V_per_m2": 7.47, "asymmetry": 0.79}}}, "structure": {"cell": {"a": 8.464, "b": 4.884, "c": 6.289, "beta": 114.94}, "sites": [["Au", "4c", 0.157, 0, 0.4668], ["Sn", "2a", 0, 0.1296, 0], ["Sn", "2b", 0, 0.501, 0.5], ["F", "4c", 0.1286, 0.4532, 0.9171]], "relaxed_in": "r²SCAN", "starting_structure": "a calculated one from the Alexandria database"}, "ground_state": {"method": "r²SCAN", "program": "dft", "energy_above_hull_meV_per_atom": 70, "magnetic_order": "none"}, "notes_on_the_results": {"notes": ["Among the atoms of Au, Vzz lies along 2 different directions.", "By Löwdin's projections in the DFT code, Au's d orbitals hold 9.68 electrons, and dxy + dx²−y² − (dxz + dyz)/2 − dz² is −0.03, with z along the axis of Vzz. These counts move charge from anions to cations, so they compare only between sites with like neighbours, and to about 0.03 electron. A positive imbalance makes Vzz more positive, but uneven p orbitals, which aren't counted, often outweigh it.", "The gradient at Au is less sure than the known error says. Those of linear gold(I) were 11 to 38% too small, and those of square-planar gold(III) up to 1.9 mm/s off, most of all where the measured one is near zero.", "At Sn1, Sn2 and F, a coarser mesh of k-points may change the gradient by up to a quarter, or by 0.04 × 10²¹ V/m² where it is small.", "Where the asymmetry is near 1, Vzz's sign and axis say little."]}, "run_times": {"this_property": ["r²SCAN single point with electric field gradients (6 atoms, 3,468 k-points): 4.3 min on 4 vCPUs (Intel Xeon).", "r²SCAN single point with electric field gradients on a coarser k-mesh as a check (6 atoms, 1,600 k-points): 64 s on 4 vCPUs (Intel Xeon).", "r²SCAN single point (6 atoms, 800 k-points): 57 s on 4 vCPUs (AMD EPYC).", "Together these used 25 vCPU-minutes."]}}